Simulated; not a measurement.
{"formula": "Mg2NbRh5B2", "space_group": "P4/mbm", "property": "Bader charges", "method": {"name": "r²SCAN, with Bader's analysis of the density", "program": "our DFT code", "known_error": "In our tests on over 100 crystals, our DFT code's and VASP's mean charges of an element differed by 0.01 e in the median, and by about 0.3 e at most, in perchlorates, where our DFT code's match a calculation with all the electrons."}, "notes": ["Sites are numbered by element in the order of the structure's list, and are given only where an element's atoms differ by 0.05 e or more.", "A Bader charge is not an oxidation state: in a salt it's usually smaller, and in an alloy it also counts how the atoms share the space.", "Our own script averages the atoms' charges, and gives any maximum of the density on a bond between two like atoms of a non-metal or metalloid to those atoms.", "Electrons between the atoms, as in an electride, count as an atom's unless the density has a maximum there."], "values": {"mean_charges_e": {"Mg": 1.64, "Nb": 1.26, "Rh": -0.88, "B": -0.06}, "charges_of_unlike_sites_e": {"Rh1": -0.67, "Rh2": -0.93}, "mean_basin_volumes_Å3": {"Mg": 5.4, "Nb": 12.8, "Rh": 18.9, "B": 7.7}}, "structure": {"cell": {"a": 9.485, "c": 2.962}, "sites": [["Mg", "4g", 0.1766, 0.6766, 0], ["Nb", "2a", 0, 0, 0], ["Rh", "2c", 0, 0.5, 0.5], ["Rh", "8j", 0.0716, 0.2196, 0.5], ["B", "4g", 0.379, 0.879, 0]], "relaxed_in": "r²SCAN", "starting_structure": "a calculated one from the Alexandria database"}, "ground_state": {"method": "r²SCAN", "program": "our DFT code", "energy_above_hull_meV_per_atom": 49, "magnetic_order": "none"}, "run_times": {"this_property": ["Our DFT code, r²SCAN single point with Bader charges (20 atoms, 324 k-points): 13 s on 16 vCPUs (AMD EPYC)."]}}